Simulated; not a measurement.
{"material": "amorphous SiO₂/largely crystalline HfO₂ with an oxide layer of 75% Ba and 25% W", "family": "dipole layers between amorphous silica and largely crystalline hafnia", "design": {"dopant": "W", "codopant": "Ba", "share": 75}, "added_cations_1e14_per_cm2": {"Ba": 5.44, "W": 1.81}, "method": "Learned potentials made this structure. NEP89 quenched the two films, and PET-MAD relaxed them, and then, with every mass set to 25 u, melted the middle of the stack at 5000 K, held it at 3200 K for 4.5 ps, cooled it to 1400 K in 9 ps and then to 100 K, and relaxed it. r²SCAN at 500 eV (PAW, Γ point, dipole correction) then relaxed it for up to 12 steps, towards 0.12 eV/Å. Atoms tagged 0 stayed where the potentials put them, and those tagged 2 moved as one body. The undoped stacks' and crystalline oxides' values were calculated beforehand in the DFT code, with the same PAW files. A threshold shift is the vacuum step of a blank, which is the same stack with a layer of HfO₂, less this stack's.", "check_against_measurements": "This method missed its check: for six elements, differences between mean shifts were 0.32 V off, where 0.25 was allowed and predicting no change gives 0.44. That supports a large change's direction, and not its size. The other quantities are unchecked. No measured shift was compared for Ba. No measured shift was compared for W.", "limits": "There is no silicon channel, gate metal or fixed charge, and the layer was put at the interface by hand. The potentials have no explicit long-range electrostatics. PET-MAD's energies favour large dipoles more than r²SCAN's do, so it probably exaggerates differences between layers. The slab's free faces can set its gap. The melt's height is fixed by an assumed volume for each oxide, which the added thickness mostly repeats.", "note": "This is one small glass. Its step scatters from glass to glass by 0.6 to 1.2 V, depending on the layer, so only the mean of many is a prediction. A state's shares are as the DFT code divides it among the atoms, and another division would give other shares.", "zero_of_the_shifts": "The blank only adds HfO₂ to HfO₂, which should shift nothing, yet its vacuum step lies 0.26 ± 0.05 V from that of the stack with no layer, for an unknown cause. So the zero of these shifts is unsure by about that much, and those from the blank were mostly more negative than the measured ones.", "threshold_shift_of_all_cells_V": {"mean": -1.109, "standard_error": 0.077, "cells": 126, "mean_from_the_stack_with_no_layer": -0.844}, "r2SCAN": {"vacuum_step_hafnia_less_silica_eV": -0.615, "slab_gap_eV": 3.511, "highest_filled_state_shares": {"Si": 0.06, "O": 0.94, "Hf": 0.0, "Ba": 0.01, "W": 0.0}, "lowest_empty_state_shares": {"Si": 0.0, "O": 0.44, "Hf": 0.08, "Ba": 0.07, "W": 0.41}, "threshold_shift_V": -1.226, "largest_force_left_eV_per_angstrom": 0.112, "dopants": {"Ba": {"effective_coordination_number": 5.7, "oxygen_bond_angstrom": 2.692, "share_of_its_oxygens_on_Si": 0.48, "share_of_its_oxygens_on_Hf": 0.38}, "W": {"effective_coordination_number": 3.96, "oxygen_bond_angstrom": 1.798, "share_of_its_oxygens_on_Si": 0.0, "share_of_its_oxygens_on_Hf": 0.5}}, "Si_O_Si_bridges": 45, "oxygens_on_one_Si": 6, "O_O_bonds": 0}, "structure_from_the_learned_potentials": {"cell_angstrom": [10.5, 10.5, 30.0], "elements": "Si O O O O Si Si O O O Si O Si O O Si Si O Si Si O O O O O O O Si O O Si O O O O O O O Si O Si Si O O Si O Si O O O O Si O O O O Si O O O Si O O Si O O Si O O Si Si Si O O O O Hf O O Hf Hf O O O O O Hf O O O O O Hf O O O Hf O O O O O O Hf O O Hf Hf Hf O O O O O Hf O O Hf Hf Hf O O Hf O O Hf O O O O Hf Hf O O Hf O Hf O Hf Hf O Hf Hf O O Ba W W O Ba Ba O O O O Ba O Ba O O O O Ba O", "tags": "11111010010010001101010101001101001111001001101010010010000111100101101111211121121112111212112221221111212212122111111222222121212211222212222211111111111111111111", "positions_angstrom": [[8.099, 2.183, 14.06], [6.232, 6.345, 10.677], [1.533, 8.47, 11.548], [9.644, 9.624, 11.218], [8.124, 3.755, 14.469], [1.683, 9.349, 5.893], [9.56, 6.135, 9.453], [3.358, 4.165, 8.489], [4.925, 0.256, 5.651], [8.918, 6.477, 10.885], [9.61, 0.079, 6.078], [5.833, 0.377, 8.118], [4.746, 1.908, 10.826], [0.012, 7.313, 8.77], [5.95, 8.423, 5.321], [5.747, 9.278, 8.388], [8.894, 3.302, 9.669], [5.126, 0.421, 11.65], [7.364, 8.308, 6.166], [5.359, 1.294, 13.045], [2.105, 6.207, 7.737], [0.97, 3.442, 12.51], [8.967, 1.576, 5.9], [1.795, 0.601, 15.908], [4.511, 8.769, 7.442], [5.471, 8.679, 9.866], [7.072, 8.589, 7.749], [4.584, 9.181, 5.848], [9.693, 2.275, 10.682], [1.041, 0.787, 11.99], [1.116, 0.447, 8.198], [4.446, 2.551, 12.392], [8.209, 4.13, 6.59], [3.106, 8.949, 5.17], [7.815, 4.142, 10.567], [1.776, 6.083, 12.877], [4.893, 0.721, 14.438], [6.949, 1.731, 12.985], [8.014, 2.541, 6.822], [8.266, 6.064, 8.49], [7.545, 5.616, 11.23], [0.682, 6.831, 7.365], [0.907, 7.991, 6.287], [6.038, 2.319, 10.079], [4.898, 7.17, 10.354], [1.533, 2.036, 8.183], [0.084, 2.103, 12.094], [8.243, 2.182, 8.394], [1.842, 5.905, 10.39], [2.145, 10.183, 7.205], [6.48, 2.259, 6.414], [0.689, 9.852, 11.119], [10.131, 0.107, 7.635], [10.202, 5.732, 6.709], [7.931, 1.3, 15.368], [7.892, 6.78, 5.996], [8.597, 5.654, 6.94], [3.987, 2.076, 7.223], [8.492, 9.428, 5.758], [9.781, 5.363, 13.219], [0.795, 4.875, 13.412], [4.069, 6.392, 9.239], [10.005, 4.5, 9.31], [5.31, 1.259, 6.855], [0.48, 10.253, 5.199], [3.413, 1.943, 9.893], [3.064, 2.584, 8.421], [1.26, 10.27, 9.642], [3.856, 7.285, 11.615], [2.675, 5.5, 9.056], [2.228, 7.003, 11.618], [8.363, 5.305, 14.021], [5.468, 8.153, 19.139], [5.467, 2.871, 19.163], [1.97, 9.219, 23.016], [9.058, 2.866, 19.064], [7.246, 9.323, 19.3], [1.91, 0.142, 19.071], [8.968, 9.219, 23.015], [3.797, 9.313, 19.484], [1.993, 6.74, 20.662], [3.72, 8.893, 24.829], [7.202, 9.63, 17.34], [0.216, 5.334, 21.213], [0.256, 0.073, 21.159], [1.965, 1.246, 22.815], [0.219, 4.06, 19.676], [8.322, 6.381, 15.197], [3.686, 5.315, 21.091], [5.469, 3.967, 23.015], [7.261, 2.637, 20.885], [8.97, 3.971, 23.018], [5.491, 6.741, 20.633], [3.667, 0.071, 21.129], [3.718, 1.2, 24.769], [0.218, 6.452, 24.779], [3.72, 10.332, 23.298], [9.026, 8.104, 19.104], [7.219, 6.451, 24.774], [1.97, 3.971, 23.013], [0.254, 7.825, 20.938], [7.25, 0.106, 21.119], [3.677, 2.581, 20.898], [5.49, 1.509, 20.723], [0.222, 3.641, 24.828], [7.232, 7.83, 20.867], [5.469, 7.746, 24.405], [0.218, 10.334, 23.299], [7.248, 4.082, 19.422], [7.218, 3.641, 24.83], [5.443, 5.374, 19.089], [0.218, 8.894, 24.828], [8.967, 1.247, 22.818], [1.826, 5.379, 19.156], [3.644, 4.036, 19.462], [6.976, 4.13, 17.31], [0.206, 2.594, 21.05], [8.952, 1.473, 20.726], [8.955, 6.75, 20.671], [8.968, 7.747, 24.405], [8.97, 6.498, 22.821], [3.72, 6.451, 24.777], [5.468, 2.495, 24.404], [5.466, 1.246, 22.818], [0.218, 1.201, 24.771], [1.953, 1.445, 20.664], [7.217, 8.892, 24.829], [3.769, 9.636, 17.366], [5.467, 6.494, 22.821], [9.058, 0.158, 19.213], [8.969, 2.496, 24.404], [1.968, 7.748, 24.408], [3.721, 7.832, 20.918], [7.225, 5.324, 21.078], [0.219, 5.086, 23.306], [5.47, 9.217, 23.012], [3.72, 5.084, 23.303], [7.22, 1.2, 24.775], [0.204, 9.293, 19.528], [7.22, 5.083, 23.303], [1.968, 6.498, 22.824], [1.969, 2.496, 24.4], [7.22, 10.334, 23.301], [3.719, 3.642, 24.828], [1.999, 8.148, 19.02], [7.631, 0.27, 10.535], [2.022, 9.589, 16.808], [5.366, 4.744, 16.69], [1.857, 2.886, 19.131], [2.895, 2.719, 14.653], [9.76, 1.302, 16.986], [9.083, 5.368, 19.142], [5.253, 6.439, 16.262], [7.292, 5.616, 12.826], [5.464, 0.168, 19.254], [5.749, 1.22, 16.885], [1.996, 8.247, 15.702], [0.01, 6.592, 16.667], [0.257, 9.361, 17.397], [5.26, 3.847, 15.181], [3.79, 4.077, 17.345], [9.518, 1.877, 13.296], [6.517, 8.385, 15.365], [1.123, 4.573, 14.944]]}, "structure_after_r2SCAN": {"cell_angstrom": [10.5, 10.5, 30.0], "elements": "Si O O O O Si Si O O O Si O Si O O Si Si O Si Si O O O O O O O Si O O Si O O O O O O O Si O Si Si O O Si O Si O O O O Si O O O O Si O O O Si O O Si O O Si O O Si Si Si O O O O Hf O O Hf Hf O O O O O Hf O O O O O Hf O O O Hf O O O O O O Hf O O Hf Hf Hf O O O O O Hf O O Hf Hf Hf O O Hf O O Hf O O O O Hf Hf O O Hf O Hf O Hf Hf O Hf Hf O O Ba W W O Ba Ba O O O O Ba O Ba O O O O Ba O", "tags": "11111010010010001101010101001101001111001001101010010010000111100101101111211121121112111212112221221111212212122111111222222121212211222212222211111111111111111111", "positions_angstrom": [[8.143, 1.909, 13.993], [6.241, 6.31, 10.752], [1.515, 8.368, 11.534], [9.642, 9.546, 11.154], [8.143, 3.484, 14.362], [1.683, 9.349, 5.893], [9.562, 6.123, 9.452], [3.358, 4.165, 8.489], [4.925, 0.256, 5.651], [8.925, 6.437, 10.893], [9.61, 0.079, 6.078], [5.833, 0.377, 8.118], [4.741, 1.872, 10.803], [0.012, 7.313, 8.77], [5.95, 8.423, 5.321], [5.747, 9.278, 8.388], [8.933, 3.279, 9.663], [5.129, 0.343, 11.508], [7.364, 8.308, 6.166], [5.374, 1.104, 12.968], [2.105, 6.207, 7.737], [1.095, 3.254, 12.422], [8.967, 1.576, 5.9], [2.023, 0.075, 15.944], [4.511, 8.769, 7.442], [5.494, 8.628, 9.851], [7.072, 8.589, 7.749], [4.584, 9.181, 5.848], [9.755, 2.221, 10.625], [1.083, 0.642, 11.946], [1.116, 0.447, 8.198], [4.479, 2.418, 12.4], [8.209, 4.13, 6.59], [3.106, 8.949, 5.17], [7.852, 4.09, 10.581], [1.816, 5.945, 12.853], [4.881, 0.446, 14.31], [6.981, 1.487, 12.911], [8.014, 2.541, 6.822], [8.266, 6.064, 8.49], [7.57, 5.557, 11.257], [0.682, 6.831, 7.365], [0.907, 7.991, 6.287], [6.002, 2.348, 10.039], [4.916, 7.135, 10.362], [1.533, 2.036, 8.183], [0.147, 1.967, 12.031], [8.243, 2.182, 8.394], [1.831, 5.864, 10.379], [2.145, 10.183, 7.205], [6.48, 2.259, 6.414], [0.694, 9.746, 11.075], [10.131, 0.107, 7.635], [10.202, 5.732, 6.709], [7.993, 0.964, 15.255], [7.892, 6.78, 5.996], [8.597, 5.654, 6.94], [3.987, 2.076, 7.223], [8.492, 9.428, 5.758], [9.868, 5.05, 13.119], [0.914, 4.656, 13.336], [4.086, 6.374, 9.236], [10.014, 4.493, 9.292], [5.31, 1.259, 6.855], [0.48, 10.253, 5.199], [3.394, 1.932, 9.888], [3.064, 2.584, 8.421], [1.266, 10.202, 9.607], [3.856, 7.228, 11.612], [2.675, 5.5, 9.056], [2.235, 6.921, 11.626], [8.487, 5.01, 13.97], [5.812, 7.287, 18.996], [5.782, 2.005, 19.063], [2.296, 8.302, 22.902], [9.356, 1.968, 18.945], [7.56, 8.483, 19.185], [2.261, -0.747, 18.932], [9.294, 8.302, 22.901], [4.12, 8.421, 19.36], [2.319, 5.851, 20.568], [4.046, 7.976, 24.715], [7.574, 8.981, 17.22], [0.529, 4.425, 21.096], [0.611, -0.824, 21.048], [2.291, 0.329, 22.701], [0.542, 3.16, 19.556], [8.528, 5.992, 15.225], [4.017, 4.43, 20.994], [5.795, 3.05, 22.901], [7.58, 1.747, 20.774], [9.296, 3.054, 22.904], [5.823, 5.871, 20.52], [3.983, -0.832, 21.007], [4.044, 0.283, 24.655], [0.544, 5.535, 24.666], [4.046, 9.415, 23.184], [9.356, 7.218, 18.966], [7.545, 5.534, 24.66], [2.296, 3.054, 22.9], [0.557, 6.927, 20.842], [7.561, -0.79, 20.995], [4.0, 1.688, 20.809], [5.807, 0.624, 20.62], [0.548, 2.724, 24.714], [7.565, 6.957, 20.738], [5.794, 6.83, 24.291], [0.544, 9.417, 23.186], [7.581, 3.194, 19.308], [7.544, 2.724, 24.716], [5.73, 4.512, 18.966], [0.544, 7.978, 24.714], [9.292, 0.33, 22.704], [2.151, 4.484, 19.074], [3.948, 3.155, 19.386], [7.275, 3.359, 17.219], [0.525, 1.699, 20.929], [9.273, 0.594, 20.627], [9.277, 5.858, 20.558], [9.294, 6.83, 24.292], [9.296, 5.581, 22.707], [4.046, 5.534, 24.663], [5.794, 1.578, 24.29], [5.792, 0.329, 22.705], [0.544, 0.284, 24.657], [2.284, 0.547, 20.558], [7.543, 7.975, 24.715], [4.075, 8.864, 17.227], [5.792, 5.577, 22.707], [9.389, -0.746, 19.15], [9.295, 1.579, 24.29], [2.294, 6.831, 24.295], [4.07, 6.946, 20.801], [7.541, 4.438, 20.95], [0.545, 4.169, 23.192], [5.796, 8.3, 22.899], [4.046, 4.168, 23.19], [7.546, 0.283, 24.662], [0.539, 8.403, 19.442], [7.545, 4.166, 23.189], [2.294, 5.581, 22.71], [2.295, 1.579, 24.287], [7.546, 9.417, 23.188], [4.045, 2.725, 24.715], [2.315, 7.253, 18.981], [7.666, 0.277, 10.471], [2.315, 8.989, 16.691], [5.65, 4.04, 16.703], [2.196, 1.985, 19.039], [2.969, 2.36, 14.745], [9.742, 0.279, 16.828], [9.41, 4.483, 19.027], [5.51, 5.757, 16.368], [7.38, 5.521, 12.865], [5.772, -0.697, 19.136], [5.866, 0.515, 16.777], [2.288, 7.791, 15.439], [0.18, 5.938, 16.718], [0.6, 8.544, 17.306], [5.485, 3.281, 15.127], [4.072, 3.247, 17.275], [9.565, 1.683, 13.201], [6.6, 7.695, 15.32], [1.257, 4.312, 14.855]]}, "run_times": ["melt and quench of 2 cells with the learned potential PET-MAD, 64 runs (164 atoms): 1,806 to 5,911 s each on 4 vCPUs (AMD EPYC, Intel Xeon).", "r²SCAN relaxation, 127 runs (164 atoms): 127 to 850 s each on 16 vCPUs (AMD EPYC, Intel Xeon).", "HSE06 single point, 4 runs (164 atoms): 457 to 719 s each on 16 vCPUs (AMD EPYC)."]}